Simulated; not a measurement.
{"formula": "Y2Au4Zn5", "space_group": "Fmmm", "property": "Mössbauer parameters", "of": {"nucleus": "197Au"}, "method": {"name": "r²SCAN", "program": "dft", "known_error": "Those of linear gold(I) were 11 to 38% too small, and those of square-planar gold(III) up to 1.9 mm/s off, most of all where the measured one is near zero."}, "notes": ["Spin–orbit coupling is left out, which can move the gradients at and beside Au. In our tests it moved some heavy elements' by next to nothing, and Bi's in Bi₂Se₃ by over half.", "The line was fitted to shifts from −1.47 to +2.45 mm/s, so one outside that range may be further off."], "values": {"sites": {"Au": {"isomer_shift_mm_per_s": null, "quadrupole_splitting_mm_per_s": -0.96, "Vzz_1e21_V_per_m2": -8.97, "asymmetry": 0.25, "Vzz_axis": "towards a neighbouring Zn"}}}, "structure": {"cell": {"a": 5.319, "b": 9.046, "c": 17.207}, "sites": [["Y", "8i", 0, 0, 0.375], ["Au", "16m", 0, 0.1607, 0.13], ["Zn", "4a", 0, 0, 0], ["Zn", "8e", 0.25, 0.25, 0], ["Zn", "8f", 0.25, 0.25, 0.25]], "relaxed_in": "r²SCAN", "starting_structure": "a calculated one from the Alexandria database"}, "ground_state": {"method": "r²SCAN", "program": "dft", "energy_above_hull_meV_per_atom": 24, "magnetic_order": "none"}, "notes_on_the_results": {"notes": ["The parameters are for atoms at rest. Velocities are for the γ ray of 77.3 keV. The splitting has the sign of eQVzz, for the ground level's tabulated quadrupole moment Q of +547 mb (Stone, IAEA, INDC(NDS)-0833, 2021).", "At Au the isomer shift comes out as +3.63 mm/s.", "By Löwdin's projections in the DFT code, Au's d orbitals hold 9.68 electrons, and dxy + dx²−y² − (dxz + dyz)/2 − dz² is 0.00, with z along the axis of Vzz. These counts move charge from anions to cations, so they compare only between sites with like neighbours, and to about 0.03 electron. A positive imbalance makes Vzz more positive, but uneven p orbitals, which aren't counted, often outweigh it.", "The isomer shift is against a source in Pt, from the density at the nucleus by a straight line that is fitted to the measured shifts of 12 sites. It misses those by nearly a fifth of their range, so the shift isn't given as a value."]}, "run_times": {"this_property": ["r²SCAN single point with electric field gradients (11 atoms, 1,029 k-points): 80 s on 4 vCPUs (Intel Xeon).", "r²SCAN single point with electric field gradients on a coarser k-mesh as a check (11 atoms, 448 k-points): 21 s on 4 vCPUs (Intel Xeon).", "r²SCAN single point (11 atoms, 448 k-points): 46 s on 4 vCPUs (AMD EPYC).", "Together these used 9.8 vCPU-minutes."]}}